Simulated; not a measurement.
{"material": "amorphous SiO₂/largely crystalline HfO₂ with an oxide layer of 75% Sn and 25% Ag", "family": "dipole layers between amorphous silica and largely crystalline hafnia", "design": {"dopant": "Sn", "codopant": "Ag", "share": 25}, "added_cations_1e14_per_cm2": {"Ag": 1.81, "Sn": 5.44}, "method": "Learned potentials made this structure. NEP89 quenched the two films, and PET-MAD relaxed them, and then, with every mass set to 25 u, melted the middle of the stack at 5000 K, held it at 3200 K for 4.5 ps, cooled it to 1400 K in 9 ps and then to 100 K, and relaxed it. r²SCAN at 500 eV (PAW, Γ point, dipole correction) then relaxed it for up to 12 steps, towards 0.12 eV/Å. Atoms tagged 0 stayed where the potentials put them, and those tagged 2 moved as one body. The undoped stacks' and crystalline oxides' values were calculated beforehand in the DFT code, with the same PAW files. A threshold shift is the vacuum step of a blank, which is the same stack with a layer of HfO₂, less this stack's.", "check_against_measurements": "This method missed its check: for six elements, differences between mean shifts were 0.32 V off, where 0.25 was allowed and predicting no change gives 0.44. That supports a large change's direction, and not its size. The other quantities are unchecked. No measured shift was compared for Ag. No measured shift was compared for Sn.", "limits": "There is no silicon channel, gate metal or fixed charge, and the layer was put at the interface by hand. The potentials have no explicit long-range electrostatics. PET-MAD's energies favour large dipoles more than r²SCAN's do, so it probably exaggerates differences between layers. The slab's free faces can set its gap. The melt's height is fixed by an assumed volume for each oxide, which the added thickness mostly repeats.", "note": "This is one small glass. Its step scatters from glass to glass by 0.6 to 1.2 V, depending on the layer, so only the mean of many is a prediction. A state's shares are as the DFT code divides it among the atoms, and another division would give other shares.", "zero_of_the_shifts": "The blank only adds HfO₂ to HfO₂, which should shift nothing, yet its vacuum step lies 0.26 ± 0.05 V from that of the stack with no layer, for an unknown cause. So the zero of these shifts is unsure by about that much, and those from the blank were mostly more negative than the measured ones. This layer's mean shift is negative from the blank and positive from the stack with no layer, so the calculation doesn't show which way it moves a threshold.", "threshold_shift_of_all_cells_V": {"mean": -0.268, "standard_error": 0.071, "cells": 116, "mean_from_the_stack_with_no_layer": 0.018}, "r2SCAN": {"vacuum_step_hafnia_less_silica_eV": -1.616, "slab_gap_eV": 2.433, "highest_filled_state_shares": {"Si": 0.01, "O": 0.53, "Hf": 0.01, "Sn": 0.01, "Ag": 0.44}, "lowest_empty_state_shares": {"Si": 0.02, "O": 0.58, "Hf": 0.04, "Sn": 0.31, "Ag": 0.05}, "threshold_shift_V": 0.212, "largest_force_left_eV_per_angstrom": 0.061, "dopants": {"Ag": {"effective_coordination_number": 4.09, "oxygen_bond_angstrom": 2.399, "share_of_its_oxygens_on_Si": 0.56, "share_of_its_oxygens_on_Hf": 0.11}, "Sn": {"effective_coordination_number": 5.07, "oxygen_bond_angstrom": 2.041, "share_of_its_oxygens_on_Si": 0.15, "share_of_its_oxygens_on_Hf": 0.6}}, "Si_O_Si_bridges": 47, "oxygens_on_one_Si": 3, "O_O_bonds": 0}, "structure_from_the_learned_potentials": {"cell_angstrom": [10.5, 10.5, 29.0], "elements": "Si O Si O O Si Si O Si O O O O Si O Si O O O O Si O Si O O Si Si Si O O O O Si O O Si O O O Si O O O Si O Si O O O O O O O Si Si O O O O O O O Si Si Si O Si O O Si O O O Hf O O O Hf Hf O Hf O O O O O O O O O O Hf O O O Hf O O O Hf O O O O O Hf O O O Hf O Hf O Hf Hf O Hf O O O O O Hf Hf O Hf Hf O O O Hf O Hf Hf O O Hf O O O Hf O Hf Hf O Sn O O Sn Ag Sn O Sn O O O O Sn O O O O Ag O Sn", "tags": "000011000110111111111010000111101010110101001101010011001110000000001100122111212212122122211111112122112221221221221211122211112212211221222111111111111111111111111", "positions_angstrom": [[4.75, 7.036, 8.609], [2.42, 5.132, 5.863], [0.911, 1.338, 6.128], [9.968, 1.146, 5.359], [7.659, 0.562, 12.422], [7.326, 5.646, 9.291], [4.015, 5.354, 6.24], [6.361, 6.863, 8.819], [9.177, 10.267, 5.792], [1.165, 7.862, 15.884], [9.445, 9.56, 14.337], [8.077, 5.046, 7.961], [2.698, 3.071, 13.369], [3.47, 0.744, 10.402], [6.354, 4.564, 10.05], [0.32, 8.32, 11.485], [2.403, 4.149, 10.687], [10.368, 8.24, 9.902], [4.346, 0.849, 9.066], [2.279, 8.699, 9.178], [1.447, 4.59, 9.415], [4.184, 5.686, 7.849], [3.067, 8.395, 10.557], [8.884, 2.545, 8.073], [4.571, 6.675, 5.452], [6.017, 2.934, 6.215], [1.333, 4.062, 6.456], [7.337, 1.715, 11.321], [1.936, 7.93, 11.621], [7.206, 5.09, 12.473], [3.836, 9.759, 11.078], [9.097, 10.41, 7.432], [9.886, 3.501, 11.289], [2.568, 8.235, 5.472], [1.869, 0.761, 10.235], [8.727, 3.839, 7.1], [0.27, 9.926, 11.883], [6.824, 1.078, 9.896], [7.56, 3.459, 6.011], [8.572, 6.183, 12.021], [10.188, 4.301, 6.463], [8.489, 2.778, 10.959], [1.618, 2.688, 5.622], [0.97, 7.788, 8.824], [1.339, 6.2, 9.1], [0.436, 0.777, 10.993], [4.386, 8.223, 7.548], [0.299, 2.2, 11.799], [6.209, 0.022, 7.467], [9.788, 0.716, 9.849], [0.701, 8.116, 7.29], [10.209, 9.089, 5.271], [10.499, 4.025, 9.872], [3.313, 3.445, 11.871], [6.171, 10.5, 5.837], [0.667, 1.459, 7.727], [8.357, 6.236, 10.386], [4.541, 4.501, 12.049], [4.178, 7.294, 10.121], [5.818, 1.536, 5.376], [7.659, 10.104, 5.262], [1.819, 3.884, 7.978], [4.148, 8.184, 5.926], [5.887, 1.155, 8.577], [1.2, 8.951, 5.985], [4.926, 4.071, 5.823], [9.696, 1.158, 8.318], [5.078, 9.391, 5.336], [9.655, 4.799, 12.226], [6.106, 4.268, 11.641], [1.77, 10.483, 5.997], [5.759, 2.565, 7.786], [6.554, 7.924, 19.933], [4.36, 2.556, 23.314], [0.359, 9.56, 21.726], [6.842, 4.346, 20.152], [4.258, 7.03, 18.398], [5.4, 9.727, 19.597], [7.026, 7.806, 22.211], [3.441, 9.521, 16.78], [4.362, 6.055, 23.313], [3.216, 0.807, 23.736], [9.407, 5.888, 17.891], [5.659, 7.804, 23.684], [6.884, 5.975, 18.148], [0.362, 6.058, 21.726], [5.61, 9.559, 21.727], [6.206, 9.956, 17.746], [0.407, 4.306, 23.681], [8.136, 2.556, 21.922], [8.138, 6.056, 21.921], [8.098, 4.312, 18.522], [9.587, 7.655, 19.771], [8.536, 9.598, 18.756], [6.803, 2.698, 18.195], [8.156, 7.647, 18.399], [6.868, 1.176, 15.924], [9.532, 4.271, 19.876], [8.466, 4.306, 23.734], [0.392, 5.96, 19.597], [5.607, 2.557, 21.727], [3.218, 7.807, 23.735], [0.58, 4.249, 15.769], [1.475, 0.793, 20.039], [0.356, 2.555, 21.723], [9.611, 2.555, 23.31], [3.215, 4.307, 23.738], [0.999, 9.626, 17.976], [5.657, 4.305, 23.683], [9.614, 9.555, 23.314], [6.695, 0.798, 20.059], [9.611, 6.055, 23.311], [0.41, 0.807, 23.683], [0.009, 2.413, 16.12], [1.775, 4.306, 22.21], [2.888, 9.557, 21.924], [2.711, 0.601, 18.089], [5.61, 6.056, 21.726], [3.832, 1.547, 16.443], [1.522, 4.284, 20.101], [4.359, 4.305, 19.408], [8.468, 0.808, 23.738], [4.362, 9.556, 23.312], [7.025, 0.806, 22.212], [9.109, 6.157, 14.923], [10.35, 9.743, 19.704], [2.593, 7.96, 18.092], [4.414, 0.22, 14.123], [2.885, 2.557, 21.925], [2.889, 6.055, 21.924], [5.435, 2.704, 19.662], [5.658, 0.808, 23.685], [1.774, 0.806, 22.209], [5.399, 5.965, 19.556], [9.426, 0.55, 16.643], [8.137, 9.557, 21.93], [1.776, 7.806, 22.209], [4.28, 1.196, 19.15], [8.468, 7.804, 23.737], [0.409, 7.808, 23.682], [7.024, 4.306, 22.209], [9.446, 1.111, 19.589], [7.932, 0.929, 18.038], [0.346, 2.617, 19.55], [9.939, 7.265, 12.284], [8.052, 0.586, 14.416], [7.593, 7.41, 12.789], [6.738, 9.319, 14.763], [0.16, 6.113, 16.23], [8.33, 4.116, 14.323], [3.015, 1.524, 14.591], [6.23, 2.678, 11.991], [5.218, 10.402, 15.988], [3.81, 1.981, 11.359], [9.24, 2.163, 14.537], [9.282, 2.869, 17.674], [1.45, 6.221, 17.858], [8.234, 7.911, 14.579], [1.336, 2.128, 17.804], [1.256, 0.838, 15.329], [3.471, 9.419, 19.285], [1.626, 7.686, 20.004], [5.795, 9.211, 12.489], [8.903, 8.212, 16.564], [0.099, 9.539, 16.056]]}, "structure_after_r2SCAN": {"cell_angstrom": [10.5, 10.5, 29.0], "elements": "Si O Si O O Si Si O Si O O O O Si O Si O O O O Si O Si O O Si Si Si O O O O Si O O Si O O O Si O O O Si O Si O O O O O O O Si Si O O O O O O O Si Si Si O Si O O Si O O O Hf O O O Hf Hf O Hf O O O O O O O O O O Hf O O O Hf O O O Hf O O O O O Hf O O O Hf O Hf O Hf Hf O Hf O O O O O Hf Hf O Hf Hf O O O Hf O Hf Hf O O Hf O O O Hf O Hf Hf O Sn O O Sn Ag Sn O Sn O O O O Sn O O O O Ag O Sn", "tags": "000011000110111111111010000111101010110101001101010011001110000000001100122111212212122122211111112122112221221221221211122211112212211221222111111111111111111111111", "positions_angstrom": [[4.75, 7.036, 8.609], [2.42, 5.132, 5.863], [0.911, 1.338, 6.128], [9.968, 1.146, 5.359], [7.709, 0.636, 12.315], [7.345, 5.664, 9.276], [4.015, 5.354, 6.24], [6.361, 6.863, 8.819], [9.177, 10.267, 5.792], [1.199, 8.171, 15.524], [9.478, 9.802, 14.075], [8.077, 5.046, 7.961], [2.671, 3.264, 13.263], [3.466, 0.797, 10.397], [6.382, 4.579, 10.033], [0.346, 8.365, 11.468], [2.464, 4.236, 10.605], [10.369, 8.246, 9.899], [4.357, 0.86, 9.075], [2.262, 8.731, 9.175], [1.456, 4.624, 9.383], [4.184, 5.686, 7.849], [3.066, 8.432, 10.543], [8.884, 2.545, 8.073], [4.571, 6.675, 5.452], [6.017, 2.934, 6.215], [1.333, 4.062, 6.456], [7.363, 1.804, 11.256], [1.945, 7.928, 11.603], [7.208, 5.192, 12.452], [3.798, 9.81, 11.076], [9.097, 10.41, 7.432], [9.893, 3.568, 11.29], [2.568, 8.235, 5.472], [1.875, 0.858, 10.198], [8.727, 3.839, 7.1], [0.36, 9.97, 11.839], [6.841, 1.121, 9.87], [7.56, 3.459, 6.011], [8.582, 6.252, 11.986], [10.188, 4.301, 6.463], [8.502, 2.87, 10.893], [1.618, 2.688, 5.622], [0.97, 7.788, 8.824], [1.357, 6.22, 9.067], [0.451, 0.836, 10.967], [4.386, 8.223, 7.548], [0.298, 2.251, 11.78], [6.209, 0.022, 7.467], [9.782, 0.737, 9.853], [0.701, 8.116, 7.29], [10.209, 9.089, 5.271], [10.524, 4.076, 9.879], [3.345, 3.555, 11.788], [6.171, 10.5, 5.837], [0.667, 1.459, 7.727], [8.39, 6.26, 10.352], [4.58, 4.584, 12.005], [4.18, 7.334, 10.112], [5.818, 1.536, 5.376], [7.659, 10.104, 5.262], [1.819, 3.884, 7.978], [4.148, 8.184, 5.926], [5.887, 1.155, 8.577], [1.2, 8.951, 5.985], [4.926, 4.071, 5.823], [9.696, 1.158, 8.318], [5.078, 9.391, 5.336], [9.651, 4.868, 12.22], [6.138, 4.332, 11.622], [1.77, 10.483, 5.997], [5.759, 2.565, 7.786], [6.626, 8.302, 19.629], [4.425, 2.958, 22.981], [0.424, 9.962, 21.392], [6.919, 4.735, 19.812], [4.36, 7.417, 18.064], [5.446, 10.114, 19.299], [7.091, 8.208, 21.878], [3.492, 9.82, 16.461], [4.427, 6.457, 22.98], [3.282, 1.209, 23.402], [9.506, 6.269, 17.613], [5.724, 8.207, 23.35], [6.967, 6.356, 17.809], [0.427, 6.46, 21.392], [5.675, 9.961, 21.394], [6.278, 10.268, 17.466], [0.472, 4.708, 23.347], [8.201, 2.958, 21.589], [8.203, 6.459, 21.587], [8.18, 4.691, 18.182], [9.662, 8.044, 19.474], [8.601, 9.981, 18.473], [6.871, 3.082, 17.86], [8.223, 8.036, 18.122], [6.861, 1.501, 15.64], [9.603, 4.637, 19.54], [8.531, 4.709, 23.4], [0.473, 6.348, 19.273], [5.672, 2.96, 21.394], [3.283, 8.209, 23.402], [0.664, 4.585, 15.45], [1.547, 1.183, 19.708], [0.422, 2.957, 21.389], [9.676, 2.957, 22.977], [3.28, 4.709, 23.405], [1.055, 9.972, 17.652], [5.722, 4.708, 23.35], [9.679, 9.958, 22.98], [6.766, 1.194, 19.72], [9.676, 6.457, 22.977], [0.475, 1.21, 23.349], [0.071, 2.761, 15.782], [1.84, 4.709, 21.876], [2.953, 9.96, 21.59], [2.778, 0.954, 17.786], [5.675, 6.458, 21.393], [3.899, 1.828, 16.153], [1.594, 4.67, 19.762], [4.446, 4.693, 19.036], [8.533, 1.21, 23.404], [4.427, 9.959, 22.979], [7.09, 1.209, 21.879], [9.049, 6.401, 14.805], [10.417, 10.122, 19.383], [2.683, 8.308, 17.767], [4.446, 0.387, 13.866], [2.95, 2.96, 21.591], [2.954, 6.458, 21.59], [5.503, 3.093, 19.324], [5.723, 1.21, 23.351], [1.839, 1.208, 21.875], [5.489, 6.344, 19.219], [9.425, 0.865, 16.291], [8.202, 9.959, 21.596], [1.841, 8.209, 21.876], [4.341, 1.57, 18.855], [8.532, 8.206, 23.404], [0.474, 8.21, 23.348], [7.089, 4.709, 21.876], [9.521, 1.501, 19.253], [7.98, 1.3, 17.749], [0.423, 3.002, 19.214], [9.942, 7.347, 12.298], [8.139, 0.846, 14.267], [7.575, 7.536, 12.645], [6.776, 9.541, 14.62], [0.233, 6.431, 15.935], [8.161, 4.369, 14.426], [3.061, 1.674, 14.349], [6.272, 2.747, 11.983], [5.284, 10.639, 15.712], [3.819, 2.049, 11.347], [9.26, 2.485, 14.236], [9.35, 3.231, 17.324], [1.544, 6.575, 17.532], [8.269, 8.177, 14.364], [1.383, 2.456, 17.458], [1.266, 1.078, 15.028], [3.529, 9.791, 18.96], [1.705, 8.065, 19.673], [5.886, 9.33, 12.283], [8.994, 8.568, 16.309], [0.159, 9.853, 15.757]]}, "run_times": ["melt and quench of 2 cells with the learned potential PET-MAD, 64 runs (165 atoms): 2,189 to 5,012 s each on 4 vCPUs (AMD EPYC, Intel Xeon).", "r²SCAN relaxation, 127 runs (165 atoms): 136 to 1,533 s each on 16 vCPUs (AMD EPYC, Intel Xeon).", "HSE06 single point, 4 runs (165 atoms): 758 to 1,166 s each on 16 vCPUs (Intel Xeon)."]}